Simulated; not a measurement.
{"defect": "interstitial O", "place": "2.1 Å into the amorphous HfO₂ from interface 2, amorphous HfO₂ over amorphous SiO₂", "stack": "amorphous HfO₂ on amorphous SiO₂", "series": ["interstitial O in a stack of amorphous HfO₂ on amorphous SiO₂, by its depth at interface 2, amorphous HfO₂ over amorphous SiO₂"], "model": "The clean cell has 225 atoms and is 11.0 × 11.0 Å in the plane. It repeats 12 Å of amorphous HfO₂ and 12 Å of amorphous SiO₂, with no vacuum. The periodic stack has 12 Å of amorphous HfO₂ and 12 Å of amorphous SiO₂, with two abrupt interfaces and no hydrogen. Both glasses were melted and quenched together, with walls to keep their cations from mixing, on the learned potential NEP89, and then annealed on the learned potential PET-MAD, while a restraint kept the layers from polarising along the normal. This one was chosen from 12 that r²SCAN relaxed, by their energies, gaps, built-in fields and odd coordinations. r²SCAN aged it by keeping whichever of 441 local disturbances lowered it, and relaxed its atoms and its period at a fixed area. It is one model of many possible local structures.", "method": "Plane-wave PAW DFT in our DFT code, with waves that fade out about a cutoff of 510 eV and end at 561, the one k-point (¼, ¼, ¼) and 0.01 eV of Gaussian smearing. The meta-GGA r²SCAN and the screened hybrid HSE06 each relaxed all the atoms, at a fixed lattice. The learned potential PET-MAD, which knows no charge, relaxed 76 starts near this site and proposed 31 forms. Rough neutral single points, and then the relaxed states' orbitals, suggested which charges could be stable with the Fermi level between about -0.5 and 7.0 eV on HSE06's scale below. No charge past ±4 was tried, nor past ±2 in a cell that differs from the clean one only by an O atom or an added H. r²SCAN relaxed the likeliest forms, and some that were built by rule, with the charge +2, +1, 0, −1 or −2. In each charge that it held, it also relaxed any new form among the lowest two that another learned potential found from those forms and 32 or more distortions. That search had two rounds, whose starts and forms are counted together, repeats included. The second had more and other distortions, and handed up to twice as many forms to r²SCAN. HSE06 relaxed the lowest of them and further starts, with the charge +1, 0, −1 or −2. Each charge's lowest state was then solved again, in every functional, with a free spin and a search for lower electronic states. A charge counts only if it stays at the defect. Its periodic images are removed by this study's own solution of Komsa and Pasquarello's model, with a Gaussian charge and a fitted dipole between layers of calculated permittivity, lined up at the far atoms. As a check, HSE06 relaxed each state again in a cell of twice the area, without that search. A layer's band edges are calculated apart, in the same functional on a k-mesh, and lined up by the potential at its inner atoms. They are the bulk material's, and lack a thin layer's confinement, though a monolayer's are those of the lone sheet. A crystal's have r²SCAN's shift from spin–orbit coupling, which nothing else has, and a glass's lie in the tails of its bands. No energy has vibrations or temperature.", "known_errors": "Against 10 measured levels of dangling bonds at Si and SiC under SiO₂, HSE06 was 0.58 eV off on average (28% of the gap). That failed our check, as it did no better between like cases than predicting no change. On Si its +1/0 levels were on average 0.31 eV too low (28%), and its 0/−1 levels 0.13 eV too high (12%). On SiC those of a C adatom over a second-layer C, which may not be the measured centre, were 2.01 eV too high (62%). Against 46 measured levels of main-group defects in bulk crystals, placed in the middle of such stacks' channels, HSE06 gave a value for 43, and was 0.13 eV off on average (7% of the gap). That missed our marks, but beat predicting no change between like cases. Against 24 measured levels of transition metals placed likewise, HSE06 was 0.18 eV off on average (13% of the gap). That passed our check. Against 9 measured levels in insulators, which are less surely assigned, HSE06 gave a value for 7, and was 0.54 eV off on average (8% of the insulator's calculated gap), mostly too low. That missed our marks, but beat predicting no change between like cases. Against 36 measured valence offsets at insulators, HSE06 was 0.73 eV off on average (36% of their size), mostly too low. That missed our marks, but beat predicting no change between like cases. HSE06's isotropic hyperfine couplings were a median of 22% from 9 measured ones. That missed our marks, but beat predicting no change between like cases. This stack's HSE06 barrier for holes from amorphous HfO₂ into amorphous SiO₂, as a mean over its interfaces, is 0.37 eV (36%) under the median of 2 laboratories' measurements. A 4×4 k-mesh moved r²SCAN's formation energies of seven defects by up to 0.03 eV (about 1%) in a stack on Si that is 12 Å wide, and a Si vacancy's by 0.18 eV (about 5%) in one of 11 Å. The search for forms had one round unless the method says two, and it can miss a lower one, above all in a glass. After one round, a harder search put some charge over 0.1 eV lower in r²SCAN in 18 of 70 random defects, by 0.55 eV on average (19% of those formation energies) and up to 1.3. After two, a third round did so in 8 of 50 others, by 0.47 eV on average (23% of those formation energies) and up to 1.0. A state with fewer than two unpaired electrons had our DFT code's light search for lower electronic states, and its standard one lowered none of 180 such states. In 139 defects, VASP's r²SCAN levels on the same structures differed by 0.02 eV on average (0.8% of the first layer's HSE06 gap).", "notes": ["In HSE06's charge 0 the added atom has displaced one of the stack's own, which leaves O70 as the interstitial. ", "The defect may have further levels in its own layer's wider gap, since a charge whose orbital lies in the bands of amorphous HfO₂ can't be kept on it here.", "In charge −1 it lies 1.1 Å into the amorphous HfO₂ from interface 2, amorphous HfO₂ over amorphous SiO₂.", "In charge −2 it lies 1.1 Å into the amorphous HfO₂ from interface 2, amorphous HfO₂ over amorphous SiO₂."], "conventions": "Edges, levels and orbitals count from each functional's own valence edge of amorphous HfO₂, where that layer comes nearest to the defect. A formation energy has the Fermi level there, and exchanges atoms with O₂ molecules. Atoms keep their numbers in the clean stack. The near atoms' places count from the defect's centre, with z across the layers. Each is at its periodic image nearest that, so a bond may cross the cell's edge. An IAO charge is an atom's charge in our DFT code's intrinsic atomic orbitals. A distortion includes any shift of whole layers against each other, which so small a cell can exaggerate.", "band_edges_eV": {"HSE06": {"amorphous HfO₂": {"valence": 0.0, "conduction": 5.55}, "amorphous SiO₂": {"valence": -0.47, "conduction": 7.0}}, "HISS": {"amorphous HfO₂": {"valence": 0.0, "conduction": 6.36}, "amorphous SiO₂": {"valence": -0.59, "conduction": 7.95}}, "TASK": {"amorphous HfO₂": {"valence": 0.0, "conduction": 5.32}, "amorphous SiO₂": {"valence": -0.49, "conduction": 8.01}}, "r²SCAN": {"amorphous HfO₂": {"valence": 0.0, "conduction": 4.44}, "amorphous SiO₂": {"valence": -0.4, "conduction": 5.97}}}, "lowest held charges as the Fermi level rises through the gap of amorphous HfO₂": {"HSE06": ["0", "−2"], "HISS": ["0", "−2"], "TASK": ["0", "−2"], "r²SCAN": ["0", "−2"]}, "charge_transition_levels": [{"charges": "0/−1", "eV": {"HSE06": 2.15, "TASK": 1.4, "r²SCAN": 1.17}, "against amorphous HfO₂": {"in the gap": ["HSE06", "TASK", "r²SCAN"]}, "in_HSE06": {"both_charges_can_be_the_lowest": false, "mass_weighted_distortion_angstrom_root_u": 21.8, "note": "The two charges differ in their bonds, so the distortion and any relaxation energy include that rebonding, which may have a barrier.", "from the edges of amorphous HfO₂, eV": {"over_valence": 2.15, "under_conduction": 3.41}, "from the edges of amorphous SiO₂, eV": {"over_valence": 2.62, "under_conduction": 4.85}, "eV in a cell of twice the area": 2.15}}, {"charges": "0/−2", "eV": {"HSE06": 1.89, "HISS": 2.4, "TASK": 1.11, "r²SCAN": 1.05}, "against amorphous HfO₂": {"in the gap": ["HSE06", "HISS", "TASK", "r²SCAN"]}, "in_HSE06": {"both_charges_can_be_the_lowest": true, "mass_weighted_distortion_angstrom_root_u": 21.4, "note": "The two charges differ in their bonds, so the distortion and any relaxation energy include that rebonding, which may have a barrier.", "from the edges of amorphous HfO₂, eV": {"over_valence": 1.89, "under_conduction": 3.66}, "from the edges of amorphous SiO₂, eV": {"over_valence": 2.36, "under_conduction": 5.11}, "eV in a cell of twice the area": 1.85}}, {"charges": "−1/−2", "eV": {"HSE06": 1.63, "TASK": 0.81, "r²SCAN": 0.93}, "against amorphous HfO₂": {"in the gap": ["HSE06", "TASK", "r²SCAN"]}, "in_HSE06": {"both_charges_can_be_the_lowest": false, "mass_weighted_distortion_angstrom_root_u": 7.2, "note": "The two charges differ in their bonds, so the distortion and any relaxation energy include that rebonding, which may have a barrier.", "from the edges of amorphous HfO₂, eV": {"over_valence": 1.63, "under_conduction": 3.92}, "from the edges of amorphous SiO₂, eV": {"over_valence": 2.11, "under_conduction": 5.37}, "at the fixed atoms of charge −1": {"vertical_level_eV": 3.67, "relaxation_energy_eV": 2.03}, "eV in a cell of twice the area": 1.54}}], "U = E(q+1) + E(q−1) − 2E(q), in eV, by q": {"−1": {"HSE06": -0.52, "TASK": -0.59, "r²SCAN": -0.24}}, "charge_states": [{"charge": "0", "formation_energy_eV": {"HSE06": 0.53, "HISS": 0.45, "r²SCAN": 0.39}, "in_HSE06": {"net_spin_moment_mu_B": 0, "atoms": [{"atom": "O226", "bonds_angstrom": {"Si127": 1.624, "Hf27": 1.972}, "bond_angles_degrees": [149.0], "iao_charge": -0.82}, {"atom": "Hf27", "bonds_angstrom": {"O226": 1.972, "O81": 1.992, "O157": 2.138, "O223": 2.141, "O178": 2.253, "O99": 2.303}, "iao_charge": 1.65, "iao_charge_in_the_clean_stack": 1.65}, {"atom": "O70", "bonds_angstrom": {"O157": 1.436, "Hf12": 2.166, "Hf13": 2.303}, "bond_angles_degrees": [107.6, 116.9, 119.6], "iao_charge": -0.44, "iao_charge_in_the_clean_stack": -0.83}, {"atom": "Si127", "bonds_angstrom": {"O169": 1.594, "O117": 1.624, "O226": 1.624, "O96": 1.654}, "bond_angles_degrees": [102.9, 107.4, 109.2, 110.6, 111.3, 115.0], "iao_charge": 1.8, "iao_charge_in_the_clean_stack": 1.8}, {"atom": "O157", "bonds_angstrom": {"O70": 1.436, "Hf27": 2.138, "Hf4": 2.139}, "bond_angles_degrees": [83.4, 122.0, 152.0], "iao_charge": -0.4, "iao_charge_in_the_clean_stack": -0.82}], "new_bonds_angstrom": {"Hf4–O157": 2.14, "Hf13–O70": 2.3, "Hf27–O226": 1.97, "O70–O157": 1.44, "Si127–O226": 1.62}, "broken_bonds_angstrom": {"Hf27–O70": 3.15, "Si127–O157": 3.21}, "largest_move_of_a_host_atom_angstrom": {"within 5 Å": 2.37, "beyond": 0.4}, "included_correction_for_periodic_images_eV": 0.0, "near_atoms_angstrom": {"O226": [0.0, 0.0, 0.0], "Si127": [-0.18, 1.26, -1.01], "Hf27": [-0.13, -0.74, 1.82], "O157": [-1.77, 0.62, 1.71], "O169": [-1.43, 2.15, -0.57], "O96": [1.17, 2.21, -1.03], "O117": [-0.38, 0.87, -2.57], "O223": [1.44, -2.08, 1.24], "O176": [2.76, -1.2, -0.92], "O81": [0.84, 0.55, 2.99], "Si146": [2.17, -2.54, -0.21], "O178": [-1.56, -2.48, 1.79], "O104": [-3.05, -0.91, -1.62], "Hf4": [-2.85, 2.2, 0.75], "O118": [1.12, -3.43, -1.09], "O216": [0.92, 3.45, 1.26], "Si150": [1.71, 3.39, -0.11], "O70": [-2.46, 1.08, 2.88], "O99": [-1.1, -1.1, 3.88], "Hf13": [-1.66, 2.91, 4.03], "Hf12": [-3.03, -0.42, 4.34]}}, "change of HSE06's formation energy in a cell of twice the area, eV": 0.0, "higher_forms_without_the_electronic_search": {"r²SCAN": [{"eV_higher": 0.35, "net_spin_moment_mu_B": 0, "new_bonds_angstrom": {"Hf22–O226": 2.13, "O216–O226": 1.47}}, {"eV_higher": 0.43, "net_spin_moment_mu_B": 0, "new_bonds_angstrom": {"Hf4–O157": 2.17, "Hf12–O157": 2.13, "Hf13–O70": 2.46, "Hf27–O226": 1.96, "O70–O157": 1.5, "Si127–O226": 1.63}, "broken_bonds_angstrom": {"Hf27–O157": 3.23, "Si127–O157": 4.4}}, {"eV_higher": 0.62, "net_spin_moment_mu_B": 0, "new_bonds_angstrom": {"Hf4–O157": 2.36, "Hf13–O70": 2.2, "Hf27–O105": 2.63, "Si127–O226": 1.72, "O157–O226": 1.5}, "broken_bonds_angstrom": {"Hf27–O70": 3.24, "Si127–O157": 2.56}}, {"eV_higher": 0.83, "net_spin_moment_mu_B": 0, "new_bonds_angstrom": {"Si127–O226": 1.68, "O157–O226": 1.5}, "broken_bonds_angstrom": {"Si127–O157": 2.45}}, {"eV_higher": 1.14, "net_spin_moment_mu_B": 0, "new_bonds_angstrom": {"O96–O226": 1.5, "Si127–O226": 1.69}, "broken_bonds_angstrom": {"O96–Si127": 2.46}}]}}, {"charge": "−1", "formation_energy_eV": {"HSE06": 2.68, "r²SCAN": 1.56}, "in_HSE06": {"net_spin_moment_mu_B": 1, "atoms": [{"atom": "O226", "bonds_angstrom": {"Si150": 1.61, "Hf22": 2.04, "Hf16": 2.352}, "bond_angles_degrees": [94.3, 99.1, 147.0], "iao_charge": -0.85}, {"atom": "O75", "bonds_angstrom": {"Si132": 1.684, "Hf28": 2.225}, "bond_angles_degrees": [134.3], "iao_charge": -0.57, "iao_charge_in_the_clean_stack": -0.89}, {"atom": "O216", "bonds_angstrom": {"Si150": 1.613, "Hf28": 2.037}, "bond_angles_degrees": [141.8], "iao_charge": -0.75, "iao_charge_in_the_clean_stack": -0.91}, {"atom": "Hf31", "bonds_angstrom": {"O105": 2.044, "O115": 2.079, "O187": 2.091, "O223": 2.183, "O203": 2.19, "O103": 2.223, "O85": 2.251}, "iao_charge": 1.57, "iao_charge_in_the_clean_stack": 1.58}, {"atom": "O89", "bonds_angstrom": {"Hf26": 1.976, "Hf28": 2.205, "Hf2": 2.296}, "bond_angles_degrees": [103.1, 107.3, 146.7], "iao_charge": -0.79, "iao_charge_in_the_clean_stack": -0.8}, {"atom": "O62", "bonds_angstrom": {"Si132": 1.588, "Hf21": 2.01}, "bond_angles_degrees": [130.8], "iao_charge": -0.87, "iao_charge_in_the_clean_stack": -0.88}, {"atom": "Si150", "bonds_angstrom": {"O96": 1.602, "O226": 1.61, "O216": 1.613, "O208": 1.633}, "bond_angles_degrees": [98.4, 105.4, 111.0, 112.9, 114.0, 114.2], "iao_charge": 1.75, "iao_charge_in_the_clean_stack": 1.74}], "new_bonds_angstrom": {"Hf16–O226": 2.35, "Hf22–O226": 2.04, "Si150–O226": 1.61}, "broken_bonds_angstrom": {"Hf31–O89": 2.88, "O62–Si150": 3.12}, "largest_move_of_a_host_atom_angstrom": {"within 5 Å": 0.89, "beyond": 0.43}, "hirshfeld_spins": {"O75": 0.65, "O216": 0.25}, "hyperfine_couplings_MHz": [{"atom": "O75", "isotope": "O-17", "isotropic": -55.2, "principal_values": [-280.8, 57.2, 58.0]}, {"atom": "O216", "isotope": "O-17", "isotropic": -111.6, "principal_values": [-201.2, -67.0, -66.5]}, {"atom": "Si132", "isotope": "Si-29", "isotropic": 24.4, "principal_values": [23.2, 24.6, 25.4]}, {"atom": "O226", "isotope": "O-17", "isotropic": -3.1, "principal_values": [-14.0, 2.4, 2.4]}], "localised_orbitals": [{"eV": 2.93, "spin": "down", "filling": 0.0, "share_on_the_near_atoms": 0.3, "largest_shares": {"O75": 0.61, "O216": 0.24}}], "included_correction_for_periodic_images_eV": 0.08, "near_atoms_angstrom": {"O157": [-0.42, -0.12, 0.05], "Si127": [-0.37, 1.2, -0.9], "Hf27": [-0.44, -0.71, 1.92], "O96": [1.07, 1.94, -0.72], "O223": [1.27, -1.84, 1.35], "O169": [-1.57, 2.13, -0.43], "O117": [-0.5, 0.94, -2.5], "O176": [2.64, -0.96, -0.88], "Si146": [2.02, -2.23, -0.09], "O81": [0.62, 0.46, 3.11], "O118": [0.99, -3.03, -1.05], "Si150": [1.63, 2.93, 0.4], "O226": [1.91, 2.2, 1.81], "O178": [-1.66, -2.51, 1.84], "O104": [-3.11, -0.94, -1.62], "Hf4": [-2.98, 2.07, 0.91], "O216": [0.55, 4.09, 0.73], "O85": [3.17, -3.17, 0.58], "O208": [3.14, 3.49, 0.12], "Hf31": [2.5, -3.0, 2.72], "O105": [1.46, -1.92, 4.11], "Hf22": [1.72, 2.25, 3.84], "Si132": [0.81, -4.66, -1.13], "O75": [-0.27, -5.01, 0.11], "Hf16": [4.25, 2.4, 1.64], "Hf26": [-1.77, -3.42, 3.87], "O115": [1.75, -4.81, 2.02], "O89": [0.07, -4.12, 3.8], "O203": [4.26, -1.83, 3.29], "Hf28": [-0.05, 5.33, 2.23], "O62": [2.24, -5.29, -0.87], "Hf21": [3.34, -5.41, 0.81], "O187": [4.13, -4.3, 2.55], "Hf2": [1.17, -3.37, 5.67], "O103": [2.64, -4.2, 4.59]}}, "change of HSE06's formation energy in a cell of twice the area, eV": 0.0, "higher_forms_without_the_electronic_search": {"r²SCAN": [{"eV_higher": 0.2, "net_spin_moment_mu_B": 1, "new_bonds_angstrom": {"Hf16–O226": 2.39, "Hf22–O226": 2.06, "Si150–O226": 1.6}, "broken_bonds_angstrom": {"O62–Si150": 2.89}}, {"eV_higher": 0.45, "net_spin_moment_mu_B": 1, "new_bonds_angstrom": {"Hf4–O157": 2.09, "Hf13–O70": 2.16, "Hf27–O226": 2.01, "Si127–O226": 1.63}, "broken_bonds_angstrom": {"Hf27–O70": 3.4, "Hf31–O85": 2.89, "Si127–O157": 2.99}}]}}, {"charge": "−2", "formation_energy_eV": {"HSE06": 4.32, "HISS": 5.25}, "in_HSE06": {"net_spin_moment_mu_B": 0, "atoms": [{"atom": "O226", "bonds_angstrom": {"Si150": 1.616, "Hf22": 2.04, "Hf16": 2.286}, "bond_angles_degrees": [96.4, 100.6, 140.8], "iao_charge": -0.85}, {"atom": "O62", "bonds_angstrom": {"Si132": 1.613, "Hf21": 1.986}, "bond_angles_degrees": [131.5], "iao_charge": -0.86, "iao_charge_in_the_clean_stack": -0.88}, {"atom": "Si150", "bonds_angstrom": {"O216": 1.573, "O96": 1.614, "O226": 1.616, "O208": 1.643}, "bond_angles_degrees": [96.9, 108.6, 108.7, 112.4, 114.5, 115.3], "iao_charge": 1.73, "iao_charge_in_the_clean_stack": 1.74}], "new_bonds_angstrom": {"Hf16–O226": 2.29, "Hf22–O226": 2.04, "Si150–O226": 1.62}, "broken_bonds_angstrom": {"O62–Si150": 3.16}, "largest_move_of_a_host_atom_angstrom": {"within 5 Å": 0.81, "beyond": 0.49}, "included_correction_for_periodic_images_eV": 0.27, "near_atoms_angstrom": {"O157": [-0.48, -0.17, 0.03], "Si127": [-0.34, 1.15, -0.9], "Hf27": [-0.44, -0.71, 1.91], "O96": [1.16, 1.76, -0.71], "O223": [1.22, -1.87, 1.36], "O169": [-1.51, 2.13, -0.42], "O117": [-0.51, 0.93, -2.51], "O176": [2.68, -0.96, -0.8], "Si146": [2.02, -2.25, -0.07], "O81": [0.6, 0.48, 3.11], "Si150": [1.67, 2.8, 0.41], "O118": [1.06, -3.0, -1.14], "O226": [2.03, 2.07, 1.81], "O178": [-1.71, -2.46, 1.82], "O104": [-3.11, -0.91, -1.66], "Hf4": [-2.95, 2.1, 0.89], "O216": [0.53, 3.85, 0.67], "O208": [3.16, 3.42, 0.13], "Hf22": [1.73, 2.28, 3.82], "Si132": [0.71, -4.61, -1.03], "Hf16": [4.29, 2.37, 1.68], "O62": [2.14, -5.32, -0.8], "Hf21": [3.29, -5.47, 0.82]}}, "change of HSE06's formation energy in a cell of twice the area, eV": -0.09, "higher_forms_without_the_electronic_search": {"r²SCAN": [{"eV_higher": 0.96, "net_spin_moment_mu_B": 0, "new_bonds_angstrom": {"Hf4–O157": 2.04, "Hf13–O70": 2.05, "Hf27–O226": 2.01, "Si127–O226": 1.61}, "broken_bonds_angstrom": {"Hf27–O70": 3.37, "Hf28–O89": 2.86, "Hf31–O85": 2.9, "Si127–O157": 3.04}}, {"eV_higher": 1.75, "net_spin_moment_mu_B": 0, "new_bonds_angstrom": {"Hf4–O157": 2.12, "Hf13–O70": 2.14, "Hf22–O216": 2.34, "Hf27–O226": 2.82, "Hf39–O105": 2.53, "Si127–O226": 1.7, "Si150–O226": 1.7}, "broken_bonds_angstrom": {"Hf27–O70": 2.96, "Hf28–O89": 3.07, "O62–Si150": 3.06, "Si127–O157": 2.78}}]}}], "to_add_to_HSE06's_formation_energies_eV": {"with O from amorphous SiO₂ that is in equilibrium with the element Si": 4.29}, "charges_tried_and_not_held": {"HSE06": {"+1": "the charge or a change of bonds went elsewhere in the stack"}, "HISS": {"−1": "the charge or a change of bonds went elsewhere in the stack"}, "r²SCAN": {"+2": "a hole lay in the stack's own filled states, wholly or in part", "+1": "a hole lay in the stack's own filled states, wholly or in part"}}, "agreement_of_the_functionals": {"values_of_U_of_one_sign": "1 of 1", "formation_energies_of_one_sign": "3 of 3"}, "run_times": ["r²SCAN relaxation in our DFT code, 30 runs (225 to 226 atoms): 109 to 1,142 s each on 16 vCPUs (AMD EPYC, AMD EPYC 9755, AMD EPYC 9R45, Intel Xeon, Intel Xeon 6975P-C, Intel Xeon Platinum 8488C).", "search of the defect's forms with the learned potential PET-MAD, 2 runs (226 atoms): 446 to 592 s each on 16 vCPUs (AMD EPYC).", "r²SCAN single point with a search for lower states in our DFT code, 4 runs (225 to 226 atoms): 203 to 596 s each on 16 vCPUs (AMD EPYC, Intel Xeon).", "r²SCAN rough single points on the proposed forms in our DFT code, 8 runs (226 atoms): 177 to 797 s each on 16 vCPUs (AMD EPYC 9755, Intel Xeon, Intel Xeon 6975P-C).", "relaxations with a learned potential, and not DFT, 6 runs (226 atoms): 8 to 17 s each on one shared H100.", "HSE06 relaxation in our DFT code, 3 runs (225 to 226 atoms): 633 to 1,382 s each on 16 vCPUs (AMD EPYC, AMD EPYC 9755, Intel Xeon).", "HSE06 single point with a search for lower states in our DFT code (225 atoms): 48 s on one H200.", "HSE06 relaxation in our DFT code, 3 runs (226 atoms): 981 to 2,388 s each on 32 vCPUs (AMD EPYC, Intel Xeon).", "HSE06 single point with a search for lower states in our DFT code, 5 runs (226 atoms): 48 to 195 s each on one H100.", "HISS single point with a search for lower states in our DFT code, 3 runs (226 atoms): 64 to 66 s each on one H100.", "HISS single point with a search for lower states in our DFT code (225 atoms): 75 s on one H200.", "TASK single point with a search for lower states in our DFT code, 3 runs (226 atoms): 15 s each on one H100.", "TASK single point with a search for lower states in our DFT code (225 atoms): 191 s on 16 vCPUs (AMD EPYC).", "r²SCAN relaxation in our DFT code (225 atoms): 17 s on one H100.", "HSE06 relaxation in our DFT code, 4 runs (450 to 451 atoms): 43 to 155 s each on one H100."]}